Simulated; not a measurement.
{"formula": "MgSn", "space_group": "Pmmn", "property": "orbital make-up of the electronic states", "method": {"name": "r²SCAN, with Löwdin's projections of the states", "program": "our DFT code", "known_error": "In our tests on 61 crystals, our DFT code and VASP agreed within 0.05 eV on a centre and 1 point on a share nine times in ten, but another choice of orbitals often changes a share by 10 to 60% of itself, and typically moves a centre by 0.1 eV, or by 0.3 for an early metal's d and 0.7 for a metal's p."}, "notes": ["Our DFT code projects the states on free atoms' orbitals, made orthogonal by Löwdin's method, and our own script averages over energy, so counts and shares are approximate.", "A shell's centre is the mean energy of the middle 80% of its filled states, over all its element's atoms, and its marks are the means around their 10% and 90% points. Its count includes its share of the bonds, so a formally empty shell has one too.", "Energies are from the Fermi level, and states are counted down to −17 eV. A shell may have gaps between its marks, so its centre is a mean and needn't be a level. Weight in a distant band can pull a mark far out, and the centre too.", "Densities of states are of both spins, and are converged to about 5%, except beside narrow peaks and in dips. Those at the Fermi level are averaged over about 0.1 eV, so beside a steep edge they take in its tail.", "The rest of the states lies in shells that aren't named, such as most elements' outer s, or in no orbital, as between the atoms. Most metals' empty p shells aren't projected on, so their neighbours' counts and shares take in part of that weight.", "These states are calculated without spin–orbit coupling, which would split Sn 5p.", "The remaining notes are on the crystal's structure and ground state.", "r²SCAN puts grey tin, the reference for Sn, about 0.1 eV per atom too far below white tin, the metal (against the real difference in Mehl et al., arXiv:2010.07168). So a metal's formation energy can be about 0.1 eV too high for each Sn atom, as our fit to measured intermetallics also finds, with a wide scatter. That changes its energy above the hull only where elemental Sn is a competing phase."], "caution": "The crystal's structure or ground state is in some doubt; see the notes after the results.", "values": {"filled_shells": {"Sn 5s": {"electrons_per_atom": 1.8, "centre_eV": -7.13, "lower_mark_eV": -9.6, "upper_mark_eV": -2.5}, "Sn 5p": {"electrons_per_atom": 3.3, "centre_eV": -2.68, "lower_mark_eV": -6.3, "upper_mark_eV": -0.6}}, "states_at_the_fermi_level_per_eV_per_atom": 0.31, "mean_states_per_eV_per_atom_in_ranges_from_the_fermi_level": {"−1.5 to 0 eV": 0.39, "−0.3 to 0 eV": 0.3, "0 to 0.3 eV": 0.32, "0 to 1.5 eV": 0.38}, "shares_at_the_fermi_level_percent": {"Sn 5p": 65, "Sn 5s": 11, "the rest": 24}, "states_at_the_fermi_level_per_eV_per_atom_of_its_element": {"Sn 5s": 0.07, "Sn 5p": 0.41}}, "structure": {"origin_choice": 2, "cell": {"a": 3.547, "b": 16.705, "c": 4.898}, "sites": [["Mg", "2a", 0.25, 0.25, 0.1328], ["Mg", "4e", 0.25, 0.5849, 0.6108], ["Sn", "2b", 0.25, 0.75, 0.3635], ["Sn", "4e", 0.25, 0.0766, 0.8888]], "relaxed_in": "r²SCAN", "starting_structure": "a calculated one from the Alexandria database"}, "ground_state": {"method": "r²SCAN", "program": "our DFT code", "energy_above_hull_meV_per_atom": 125, "magnetic_order": "none"}, "notes_on_the_results": {"notes": ["Within 1.5 eV of the Fermi level the density of states, per eV and atom and averaged over about 0.1 eV, is highest (0.47) at −1.45 eV. Within 1.5 eV of the Fermi level it is lowest (0.29) at −0.10 eV.", "The remaining notes are on the crystal's structure and ground state.", "Another structure of this formula, one from the Materials Project in space group R-3m, lies 21 meV per atom below the crystal."]}, "run_times": {"this_property": ["Our DFT code, r²SCAN single point with density of states (12 atoms, 210 k-points, 1,064-point k-mesh for the density of states): 57 s on 16 vCPUs (Intel Xeon)."]}}